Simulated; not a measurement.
{"formula": "Bi2Se3", "space_group": "R-3m", "property": "a dopant's or impurity's charge states, levels and formation energy", "of": {"defect": "Sc on Bi's site"}, "series": ["Guests on Bi's site in Bi2Se3 (R-3m)", "Sc on Bi's site in different crystals"], "results": {"r²SCAN+rVV10": {"method": {"name": "r²SCAN+rVV10 supercell at one k-point, searched from several starting structures in PBEsol, corrected for its size, and set against HSE06's band edges, with the energies of the states that are stable or nearly so from a larger supercell of 95 atoms at four k-points", "program": "VASP 6.6.1 for the supercells and the alignment of the band edges, and our DFT code for the host's permittivities, gap in HSE06 and competing phases, with our own scripts for the search, the relaxations and the size correction", "known_error": "As it's run here, against 16 measured levels of s and p elements on a site (12 in Si or Ge), this method was 0.09 eV off on average, or 7% of the gap (34% at worst), where guessing mid-gap is 31% off. That passed our mark. It gave no value for 2 more. For impurities of all sorts it missed our pass mark in Ge, since it lacked over a fifth of the levels and it often mistook the change from one guest to another: 29 levels were 24% of the gap off on average, and mostly too high. The tests of the method as it's run here weren't blind: the calculation, and our rules for which values count, were refined after results on those cases had been seen, though nothing was fitted to them. Formation energies were checked only for 8 interstitial 3d metals in Si, and were 0.43 eV (16%) from measured ones on average, and mostly too low.", "formation_energies": "They are VASP's, all lowered by 0.03 eV, which is our DFT code's difference from it on single points at a charge of 0, each with its own elements. That is because VASP's PAW files here are lighter."}, "values": {"host_band_gap_in_HSE06_eV": 0.81, "stable_charges": [0], "transition_levels": [], "formation_energy_with_fermi_level_at_valence_band_top_eV": {"0": 0.24}, "formation_energy_with_fermi_level_in_mid_gap_eV": 0.24, "growth_for_these_energies": {"favours_the_defect": "most", "chemical_potentials_from_elements_at_0_K_eV": {"Sc": -3.85, "Bi": 0.0}, "in_equilibrium_with": ["solid Sc₂Se₃ from the Materials Project"]}}, "bader_charges": {"method": "Bader's partition of r²SCAN+rVV10's density in our DFT code, on VASP's structures and spins, in units of e. They are usually much smaller than formal charges.", "by_the_cell's_charge": {"0": {"guest": 1.8, "atom_that_it_replaces": 1.11, "nearest_neighbours": [{"element": "Se", "count": 6, "mean_charge": -0.9}]}}}, "second_code": {"method": "Our DFT code repeated the stable states in r²SCAN+rVV10 as single points on VASP's structures and spins, with its own PAW files and its own energies of the elements. It then searched each for a lower electronic state, with the spin free and the atoms held. The structures, the band edges, any change in a larger supercell and any hydrogen-like estimate are taken from the first calculation, so those aren't checked.", "formation_energy_from_the_elements_in_mid_gap": {"VASP_eV": -3.58, "dft_eV": -3.61, "difference_as_percent": -0.9}, "search_by_charge": {"0": "It found no state more than 0.05 eV lower."}}}, "HSE06": {"method": {"name": "HSE06 supercell at one k-point, with the atoms relaxed from where r²SCAN+rVV10 left them after a search in PBEsol, and corrected for its size, with r²SCAN+rVV10's changes of energy in a larger supercell of 95 atoms at four k-points", "program": "Our DFT code, after the semilocal runs in VASP 6.6.1, with our own scripts for the search, the relaxations and the size correction", "known_error": "As it's run here, against 18 measured levels of s and p elements on a site (13 in Si or Ge), this method was 0.08 eV off on average, or 9% of the gap (36% at worst), and mostly too high, where guessing mid-gap is 32% off. That passed our mark. For impurities of all sorts it missed our pass mark in Ge, since it lacked over a fifth of the levels and it often mistook the change from one guest to another: 30 levels were 24% of the gap off on average, and mostly too high. The tests of the method as it's run here weren't blind: the calculation, and our rules for which values count, were refined after results on those cases had been seen, though nothing was fitted to them."}, "values": {"host_band_gap_eV": 0.84, "stable_charges": [0], "transition_levels": []}}, "DD-RSH-CAM": {"method": {"name": "DD-RSH-CAM supercell at one k-point, with the atoms relaxed from where r²SCAN+rVV10 left them after a search in PBEsol, and corrected for its size, with r²SCAN+rVV10's changes of energy in a larger supercell of 95 atoms at four k-points", "program": "Our DFT code, after the semilocal runs in VASP 6.6.1, with our own scripts for the search, the relaxations and the size correction", "known_error": "As it's run here, against 16 measured levels of s and p elements on a site (13 in Si or Ge), this method was 0.10 eV off on average, or 10% of the gap (42% at worst), and mostly too high, where guessing mid-gap is 31% off. That passed our mark. It gave no value for 2 more. For impurities of all sorts it missed our pass mark in Ge, since it lacked over a fifth of the levels and it often mistook the change from one guest to another: 30 levels were 23% of the gap off on average, and mostly too high. The tests of the method as it's run here weren't blind: the calculation, and our rules for which values count, were refined after results on those cases had been seen, though nothing was fitted to them."}, "values": {"host_band_gap_eV": 0.75, "stable_charges": [0], "transition_levels": []}}}, "formation_energy_from_the_elements_in_mid_gap": {"about": "The guest comes from its element at 0 K, and any atom that it replaces returns to its own, so no compound limits their chemical potentials. The Fermi level is in the middle of HSE06's gap, and each method has its own lowest charge there. The elements have r²SCAN's structures and magnetic orders in each method, but for weak moments and moves worth under 0.05 eV, and any change that r²SCAN found in a larger supercell is added in each. Unless it's noted otherwise, the r²SCAN and rev-vdW-DF2 values are VASP's, shifted by our DFT code's difference from it on single points in r²SCAN. The HSE06 value comes from the same code and supercells as its levels, with no dispersion forces. The rev-vdW-DF2 value comes from single points in VASP on r²SCAN's structures and spins, at each charge within 0.5 eV of the lowest in r²SCAN. HSE06's and rev-vdW-DF2's formation energies haven't been checked against measurements. HSE06's value rests on elemental Sc, and a hybrid is poorly suited to a metal with partly filled d bands.", "r²SCAN+rVV10": {"program": "VASP, shifted towards our DFT code", "charge": 0, "energy_eV": -3.61}, "HSE06": {"program": "our DFT code", "charge": 0, "energy_eV": -3.81, "by_charge_with_fermi_level_at_valence_band_top_eV": {"0": -3.81}}, "rev-vdW-DF2": {"program": "VASP, shifted towards our DFT code", "charge": 0, "energy_eV": -3.2}, "agreement": {"on_the_sign": "they agree", "spread_eV": 0.61, "spread_as_percent_of_the_mean_size": 17}}, "explaining_quantities": {"about": "These are for the first supercell, and the charges that came out stable, except those whose energy is only an estimate. Each functional relaxes from the last one's structure, and stops once it's predicted to gain under 8 meV more (16 in r²SCAN, after its first step), so distances may be a few hundredths of an Å off its own minimum, or still the last one's. One k-point can split bonds that should be equal, by as much as 6% for a soft centre in a narrow gap, and so a splitting of that size doesn't show a real distortion. A guest's move off its site may be false too. Orbitals are Kohn–Sham ones at the supercell's one k-point, which misses the band edges, and count from that functional's own valence-band top with no correction for the cell's charge, so they aren't transition levels. The nearest atoms needn't all be bonded.", "host_band_edges_on_r²SCAN+rVV10's_structure_with_the_mean_potentials_aligned": {"r²SCAN+rVV10": {"valence_band_top_eV": 0.0, "conduction_band_bottom_eV": 0.59}, "HSE06": {"valence_band_top_eV": -0.17, "conduction_band_bottom_eV": 0.64}}, "host_static_permittivity_in_r²SCAN_principal_values": [14.5, 81.7, 81.7], "r²SCAN+rVV10": {"moments_and_shares": "within VASP's atomic spheres", "nearest_atoms_of_the_replaced_atom_Å": {"Se": [2.84, 2.85, 2.86, 3.07, 3.07, 3.07]}, "by_charge": {"0": {"nearest_atoms_Å": {"Se": [2.73, 2.73, 2.73, 2.8, 2.81, 2.81]}, "guest_off_its_site_Å": 0.2, "largest_move_of_a_host_atom_Å": 0.25, "the_cell's_moment_μB": 0, "highest_filled_orbital": {"eV": -0.32, "percent_on_the_guest": 1}, "lowest_empty_orbital": {"eV": 1.14, "percent_on_the_guest": 2}}}}, "HSE06": {"moments_and_shares": "Hirshfeld's and Voronoi's, in our DFT code", "nearest_atoms_of_the_replaced_atom_Å": {"Se": [2.84, 2.84, 2.85, 3.06, 3.06, 3.07]}, "by_charge": {"0": {"nearest_atoms_Å": {"Se": [2.72, 2.72, 2.72, 2.78, 2.78, 2.78]}, "guest_off_its_site_Å": 0.22, "largest_move_of_a_host_atom_Å": 0.25, "the_cell's_moment_μB": 0, "highest_filled_orbital": {"eV": -0.34, "percent_on_the_guest": 1}, "lowest_empty_orbital": {"eV": 1.4, "percent_on_the_guest": 1}}}}, "DD-RSH-CAM": {"moments_and_shares": "Hirshfeld's and Voronoi's, in our DFT code", "nearest_atoms_of_the_replaced_atom_Å": {"Se": [2.84, 2.84, 2.85, 3.07, 3.07, 3.07]}, "by_charge": {"0": {"nearest_atoms_Å": {"Se": [2.72, 2.72, 2.72, 2.78, 2.78, 2.78]}, "guest_off_its_site_Å": 0.22, "largest_move_of_a_host_atom_Å": 0.26, "the_cell's_moment_μB": 0, "highest_filled_orbital": {"eV": -0.36, "percent_on_the_guest": 1}, "lowest_empty_orbital": {"eV": 1.3, "percent_on_the_guest": 1}}}}}, "structure": {"host": {"relaxed_in": "r²SCAN+rVV10", "relaxed_by": "our DFT code", "cell": {"a": 4.145, "c": 29.28}, "sites": [["Bi", "6c", 0, 0, 0.3994], ["Se", "3a", 0, 0, 0], ["Se", "6c", 0, 0, 0.2143]], "starting_structure": "a measured one from the Crystallography Open Database"}, "defect_in_r²SCAN+rVV10": {"supercell_vectors_Å": [[-10.362, 3.589, 0.0], [-4.145, -4.786, -9.76], [-6.217, -5.982, 9.76]], "the_16_nearest_atoms_from_the_guest_by_charge_Å": {"0": [["Se", -1.91, -1.1, 1.6], ["Se", 1.91, -1.11, 1.6], ["Se", 0.0, 2.22, 1.59], ["Se", 1.95, 1.13, -1.67], ["Se", -1.96, 1.13, -1.66], ["Se", -0.01, -2.26, -1.66], ["Bi", 2.05, 3.55, 0.2], ["Bi", -2.06, 3.55, 0.2], ["Bi", -2.06, -3.55, 0.21], ["Bi", 2.06, -3.55, 0.21], ["Bi", 4.11, -0.01, 0.2], ["Bi", -4.11, -0.01, 0.21], ["Bi", 2.07, -1.21, -3.66], ["Bi", -2.08, -1.2, -3.68], ["Bi", 0.0, 2.4, -3.69], ["Se", 0.0, -4.77, 1.75]]}}}, "notes": {"on all the methods": ["Charges from +2 to −2 were calculated, in a supercell of 50 atoms whose images lie 11.0 Å apart. There, at one mean-value k-point, away from Γ, VASP relaxed 30 defect structures with PBEsol, and then, with r²SCAN+rVV10, the best at each charge that the defect held. A relaxation stops, often at its first step in the second functional, once it is predicted to gain under 4 meV more in the first or 8 meV in the second (16 after its first step), and that gain is counted. One that runs out of steps may have up to 50 meV left. The size correction (after Kumagai and Oba) uses a static permittivity of 15 to 82 by axis. Of the structures in PBEsol, 4 began from random distortions, at a charge of 0. Where PBEsol left other forms near the best there, the lowest few were relaxed in r²SCAN+rVV10 too. That stage found no clearly lower state that is counted.", "An electron that might trap itself beside it wasn't sought.", "Only the nearest neighbours are listed, so longer bonds may be left out.", "Every value leaves out spin–orbit coupling, which in r²SCAN+rVV10 narrows the host's gap by 0.55 eV (91%).", "The host was relaxed with its symmetry kept. On a coarser k-mesh that both codes took, VASP's gap with the supercell's PAW files differs from our DFT code's in HSE06 by +0.001 eV (+0.1%), and in DD-RSH-CAM by +0.022 eV (+3.0%).", "DD-RSH-CAM's share of exact exchange comes from the electronic permittivity in r²SCAN, and wasn't made self-consistent. Fitted to the screening in the random-phase approximation on r²SCAN's bands, its inverse range is 1.19 Å⁻¹.", "Spin–orbit coupling closes the host's gap in r²SCAN, or nearly does, and may invert its bands, so that gap's change may understate how far the edges move.", "The search can still miss a lower structure. In 91 settled defects of a random sample, twelve further random starting structures at each charge that they held lowered the least energy at some Fermi level by over 0.1 eV in 11, in r²SCAN's first supercell. The median of those falls was 0.4 eV (17% of the gap), and the largest 1.9 eV. Counting unstable charges too, 27 of 424 states fell by over 0.1 eV. This record's values include no such further random structures.", "To scale any error here, 0.1 eV is 12% of this crystal's gap in HSE06. The tests and other runs of ours that the methods' notes cite mostly used earlier builds of the programs."], "on r²SCAN+rVV10": ["Aligned by the mean electrostatic potential, HSE06's valence-band top lies 0.17 eV below r²SCAN+rVV10's, and its conduction-band bottom 0.05 eV above r²SCAN+rVV10's, whose gap is 0.59 eV with the supercell's settings. Unless it is said below, a deep level stays put while those edges move, so its depth changes by that edge's shift.", "With r²SCAN+rVV10, VASP also relaxed the states that are stable or nearly so in a larger supercell, of 95 atoms whose images lie 14.3 Å apart, and corrected them likewise. That changed their energies by +0.10 eV at 0. In that cell they and the perfect crystal were last relaxed with four k-points in place of one, which by itself changed their energies by up to 0.15 eV. The results include those changes, while the structures are the first cell's. Any other charge takes the change of the nearest one that was repeated. Counting from the valence-band top, the first cell alone gave no level in the gap. A still larger cell might move the formation energy by up to as much again, either way.", "The defect is neutral at every Fermi level, with no level in the gap. No positive state was found to be stable in the gap (though the crossing (+2/0) lies only 0.27 eV inside the valence band).", "At a charge of 0, it has 6 Se at 2.73 to 2.81 Å, where Bi had 6 Se at 2.85 to 3.08 Å.", "At a charge of +2 it or the atoms near it can rearrange, but the best such structure that was found misses being stable by 0.53 eV where it comes nearest: it has 6 Se at 2.66 to 2.85 Å, where Bi had 6 Se at 2.85 to 3.08 Å, and lies 0.5 Å off the site, and 2 Se atoms have moved 0.8 to 0.9 Å off their sites, and two Se have formed a bond of 2.39 Å.", "Where Sc has a partly filled d or f shell, its levels are less sure, since r²SCAN misplaces such a shell.", "The chemical potentials rest on energies at 0 K in r²SCAN+rVV10, by our DFT code, of the elements, the host and any competing phases, each relaxed within its symmetry and searched for lower magnetic states in small cells. Those phases were picked from lists of known and predicted crystals by earlier calculations and learned potentials' estimates, so one may have been missed. Unmeasured cells that seem to be only the host with a little of the guest weren't counted.", "The formation energy depends only on the difference between the two chemical potentials, and other pairs may give the same."], "on HSE06": ["Our DFT code then relaxed the perfect cell and two of the defect's structures in HSE06, on the same lattice but without dispersion forces. The perfect cell's atoms moved by up to 0.03 Å, which gained 0.04 eV, and the defect's structures were given the same moves beforehand. The valence-band top and the gap of 0.84 eV are HSE06's by our DFT code for the crystal's own cell, whose atoms were relaxed likewise, but on a k-mesh and with its symmetry kept. That widened the gap by 0.03 eV.", "At each structure's end our DFT code searched for a lower electronic state, with the net spin free. The atoms were held in that search, so it can miss a state that is lower only once they have moved. For the states that count it found none more than 0.03 eV lower.", "With r²SCAN+rVV10, VASP also relaxed the states that are stable or nearly so in a larger supercell, of 95 atoms whose images lie 14.3 Å apart, and corrected them likewise. That changed their energies by +0.10 eV at 0. In that cell they and the perfect crystal were last relaxed with four k-points in place of one, which by itself changed their energies by up to 0.15 eV. HSE06 wasn't run in that cell, and its energies at those charges are given the same changes. Any other charge takes the change of the nearest one that was repeated.", "The defect is neutral at every Fermi level, with no level found in the gap. No positive state was found to be stable in the gap (though the crossing (+2/0) lies only 0.08 eV inside the valence band). No negative state was found to be stable in the gap.", "Counting from the valence-band top, the study from r²SCAN+rVV10's energies, in HSE06's gap of 0.81 eV on r²SCAN's structure, has no level in the gap.", "At a charge of 0, it has 6 Se at 2.72 to 2.78 Å, where Bi had 6 Se at 2.84 to 3.07 Å.", "At a charge of +2 it can rearrange, but the best such structure that was found misses being stable by 0.16 eV where it comes nearest: it has 6 Se at 2.65 to 2.83 Å, where Bi had 6 Se at 2.84 to 3.07 Å, and lies 0.5 Å off the site, and 2 Se atoms have moved 0.8 to 0.9 Å off their sites, and two Se have formed a bond of 2.36 Å.", "The defect's own relaxation in HSE06 gained 0.02 eV at +2 and 0.01 eV at 0.", "Where Sc has a partly filled d or f shell, its levels are less sure, since its starting structures and spins come from semilocal functionals, and a hybrid too can misplace such a shell."], "on DD-RSH-CAM": ["Our DFT code then relaxed the perfect cell and two of the defect's structures in DD-RSH-CAM, on the same lattice but without dispersion forces. The perfect cell's atoms moved by up to 0.01 Å, which gained 0.01 eV, and the defect's structures were given the same moves beforehand. The valence-band top and the gap of 0.75 eV are DD-RSH-CAM's by our DFT code for the crystal's own cell, whose atoms were relaxed likewise, but on a k-mesh and with its symmetry kept. That widened the gap by 0.02 eV. DD-RSH-CAM's share of exact exchange falls from 100% at short range to 6% at long range, which is the inverse of the crystal's electronic permittivity, and is half way between at 0.4 Å.", "At each structure's end our DFT code searched for a lower electronic state, with the net spin free. The atoms were held in that search, so it can miss a state that is lower only once they have moved. For the states that count it found none more than 0.03 eV lower.", "With r²SCAN+rVV10, VASP also relaxed the states that are stable or nearly so in a larger supercell, of 95 atoms whose images lie 14.3 Å apart, and corrected them likewise. That changed their energies by +0.10 eV at 0. In that cell they and the perfect crystal were last relaxed with four k-points in place of one, which by itself changed their energies by up to 0.15 eV. DD-RSH-CAM wasn't run in that cell, and its energies at those charges are given the same changes. Any other charge takes the change of the nearest one that was repeated.", "The defect is neutral at every Fermi level, with no level found in the gap. No positive state was found to be stable in the gap (though the crossing (+2/0) lies only 0.19 eV inside the valence band). No negative state was found to be stable in the gap.", "Counting from the valence-band top, the study from r²SCAN+rVV10's energies, in HSE06's gap of 0.8 eV, has no level in the gap.", "At a charge of 0, it has 6 Se at 2.72 to 2.78 Å, where Bi had 6 Se at 2.85 to 3.08 Å.", "At a charge of +2 it can rearrange, but the best such structure that was found misses being stable by 0.38 eV where it comes nearest: it has 6 Se at 2.65 to 2.83 Å, where Bi had 6 Se at 2.85 to 3.08 Å, and lies 0.5 Å off the site, and 2 Se atoms have moved 0.8 to 0.9 Å off their sites, and two Se have formed a bond of 2.37 Å.", "The defect's own relaxation in DD-RSH-CAM gained 0.02 eV at +2 and 0.01 eV at 0.", "Where Sc has a partly filled d or f shell, its levels are less sure, since its starting structures and spins come from semilocal functionals, and a hybrid too can misplace such a shell."]}, "run_times": ["HSE06 single point, with a search for lower states, in our DFT code (50 atoms): 181 s on 8 vCPUs (AMD EPYC).", "HSE06 relaxation, with a search for lower states, in our DFT code, 3 runs (50 atoms): 203 to 996 s each on 8 vCPUs (AMD EPYC, Intel Xeon).", "HSE06 band edges of the host in our DFT code (5 atoms): 5 s on 16 vCPUs (AMD EPYC).", "HSE06 relaxation of the host's own cell in our DFT code (5 atoms): 45 s on 8 vCPUs (Intel Xeon).", "HSE06 band edges of the host in our DFT code (5 atoms): 14 s on 8 vCPUs (AMD EPYC).", "DD-RSH-CAM single point, with a search for lower states, in our DFT code (50 atoms): 342 s on 8 vCPUs (AMD EPYC).", "DD-RSH-CAM relaxation, with a search for lower states, in our DFT code, 3 runs (50 atoms): 187 to 357 s each on 8 vCPUs (AMD EPYC).", "DD-RSH-CAM band edges of the host in our DFT code, 2 runs (5 atoms): 8 to 17 s each on 16 vCPUs (AMD EPYC, Intel Xeon).", "DD-RSH-CAM relaxation of the host's own cell in our DFT code (5 atoms): 32 s on 8 vCPUs (AMD EPYC).", "HSE06 single point of a reference in our DFT code, 2 runs (2 atoms): 16 to 18 s each on 8 vCPUs (AMD EPYC).", "r²SCAN+rVV10 single point, with a search for lower states, in our DFT code, 2 runs (50 atoms): 58 to 154 s each on 8 vCPUs (AMD EPYC, Intel Xeon).", "r²SCAN+rVV10 single point of a reference in our DFT code, 2 runs (2 atoms): 8 to 14 s each on 8 vCPUs (AMD EPYC, Intel Xeon)."]}